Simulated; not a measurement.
{"formula": "CsSeS", "space_group": "P-1", "property": "electric field gradients and quadrupole couplings", "method": {"name": "r²SCAN+rVV10", "program": "dft", "known_error": "In our tests on 74 crystals, 83 quadrupole couplings of various elements lay typically 10% from the measured ones, and within 25% four times in five, though small ones can be far off."}, "notes": ["The gradients are for atoms at rest. Vzz is the tensor's principal value of largest size. A coupling is the size of eQVzz/h, for the isotope's tabulated quadrupole moment Q (Stone, IAEA, INDC(NDS)-0833, 2021)."], "caution": "The crystal's structure or ground state is in some doubt; see the notes after the results.", "values": {"sites": {"Cs": {"Vzz_1e21_V_per_m2": 6.23, "asymmetry": 0.76, "isotope": "133Cs", "quadrupole_coupling_size_MHz": 0.517, "highest_NQR_line_MHz": 0.104}, "Se": {"Vzz_1e21_V_per_m2": -61.7, "asymmetry": 0.38}, "S": {"Vzz_1e21_V_per_m2": 27.4, "asymmetry": 0.27, "Vzz_axis": "towards a neighbouring Se", "isotope": "33S", "quadrupole_coupling_size_MHz": 45.9, "highest_NQR_line_MHz": 23.2}}}, "structure": {"cell": {"a": 4.704, "b": 6.181, "c": 7.709, "alpha": 75.32, "beta": 86.18, "gamma": 76.79}, "sites": [["Cs", "2i", 0.087, 0.3105, 0.2925], ["Se", "2i", 0.3175, 0.0642, 0.8796], ["S", "2i", 0.4665, 0.7306, 0.341]], "relaxed_in": "r²SCAN+rVV10", "starting_structure": "a calculated one from the Alexandria database"}, "ground_state": {"method": "r²SCAN+rVV10", "program": "dft", "energy_above_hull_meV_per_atom": 49, "magnetic_order": "none"}, "notes_on_the_results": {"notes": ["By Löwdin's projections, S's p orbital along the axis of Vzz holds 1.03 electrons, and the two across it 1.73 each on average. These counts move charge from anions to cations, so they compare only between sites with like neighbours, and to about 0.03 electron. In our tests such counts followed large changes of a gradient, but not always those of about 10%.", "The remaining notes are on the crystal's structure and ground state.", "At its size, the gap in r²SCAN+rVV10 is typically 20 to 40% too narrow, by our tests, and can be under half the real one."]}, "run_times": {"this_property": ["r²SCAN+rVV10 single point with electric field gradients (6 atoms, 192 k-points): 13 s on 16 vCPUs (Intel Xeon).", "r²SCAN+rVV10 single point (6 atoms, 192 k-points): 11 s on 16 vCPUs (Intel Xeon).", "Together these used 6.4 vCPU-minutes."]}}